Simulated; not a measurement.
{"formula": "BiSiTe3", "space_group": "P-31m", "property": "point defect", "of": {"defect": "interstitial H"}, "method": {"name": "r²SCAN+rVV10 supercell at one k-point, searched from several starting structures in PBEsol, corrected for its size, and set against HSE06's band edges", "program": "VASP 6.6.1, with our DFT code for the band edges and the permittivity, and pydefect 0.10.1 for the correction", "known_error": "Hydrogen's levels were 0.07 eV from measured ones on average in eight semiconductors; formation energies were 0.5 eV off for Schottky and Frenkel pairs, nearly all in halides, and a like calculation of neutral oxygen vacancies was 0.8 eV off."}, "notes": ["Charges from +1 to −1 were calculated, in a supercell of 50 atoms whose images lie 10.3 Å apart. There, at one mean-value k-point, away from Γ, VASP relaxed 13 defect structures with PBEsol, and then, with r²SCAN+rVV10, the best at each charge that the defect held. A relaxation stops, often at its first step in the second functional, once it is predicted to gain under 4 meV more in the first or 8 meV in the second, and that gain is counted. One that runs out of steps may have up to 50 meV left. The size correction (after Kumagai and Oba) uses a static permittivity of 10 to 34 by axis.", "H₂ is taken as no richer than at 1000 K and 1 bar, and all else is at 0 K.", "Only its likeliest places were calculated, so a lower one may have been missed. Only the nearest neighbours are listed, so longer bonds may be left out.", "The remaining notes are on the crystal's structure and ground state.", "The ground state's two gaps alone don't show whether spin–orbit coupling has inverted the bands.", "Without spin–orbit coupling, the gap in r²SCAN+rVV10 of a compound of Pb, Bi or Po can be far wider than the real one, as it is in PbTe and Bi₂Te₃.", "With spin–orbit coupling a gap in r²SCAN+rVV10 is usually too narrow, unless the bands are inverted, so it needn't be nearer the real one than the gap without."], "structure": {"cell": {"a": 7.294, "c": 7.306}, "sites": [["Bi", "2c", "1/3", "2/3", 0], ["Si", "2e", 0, 0, 0.1584], ["Te", "6k", 0.3265, 0, 0.2725]], "relaxed_in": "r²SCAN+rVV10", "starting_structure": "a calculated one, made by putting other elements into a structure from the Materials Project or the Crystallography Open Database and relaxing it with the learned potential PET-OMat"}, "values": {"host_band_gap_eV": 1.18, "stable_charges": [1, -1], "transition_levels": [{"charges": "+1/-1", "above_valence_band_eV": 0.38, "below_conduction_band_eV": 0.8}], "formation_energy_with_fermi_level_at_valence_band_top_eV": {"+1": 1.28, "-1": 2.04}, "formation_energy_with_fermi_level_in_mid_gap_eV": 1.45, "growth_for_these_energies": {"favours_the_defect": "most", "chemical_potentials_from_elements_at_0_K_eV": {"H": -0.71}, "in_equilibrium_with": ["H₂ gas at 1000 K and 1 bar"]}}, "ground_state": {"method": "r²SCAN+rVV10", "program": "our DFT code", "energy_above_hull_meV_per_atom": 0, "magnetic_order": "none"}, "notes_on_the_results": {"notes": ["Aligned by the mean electrostatic potential, HSE06's valence-band top lies 0.16 eV below r²SCAN+rVV10's, and its conduction-band bottom 0.08 eV above r²SCAN+rVV10's, whose gap is 0.94 eV with the supercell's settings. These values leave out spin–orbit coupling, which narrows the ground state's gap by 0.71 eV. Unless it is said below, a deep level stays put while those edges move, so its depth changes by that edge's shift.", "The level (+1/−1) takes more than one electron at once (negative U), and there the charge 0 lies 0.36 eV higher by a hydrogen-like estimate.", "At a charge of +1, it has 2 Te at 1.87 to 2.08 Å. At a charge of −1, it has 1 Si at 1.50 Å."]}, "run_times": {"this_property": ["Our DFT code, r²SCAN single point, 2 runs (10 atoms): 8 s (4×4×4 k-mesh) and 16 s (5×5×5 k-mesh) on 4 vCPUs (Intel Xeon).", "Our DFT code, r²SCAN single point with band energies, 3 runs (10 atoms, 4×4×4 k-mesh): from 8 s (bands at 10 k-points) to 12 s (bands at 34 k-points) on 4 vCPUs, summing to 29 s.", "Our DFT code, HSE06 single point with band energies (10 atoms, 4×4×4 k-mesh, bands at 2 k-points): 2.0 min on 16 vCPUs (Intel Xeon).", "Our DFT code, r²SCAN DFPT Γ-point phonons, permittivity and Born charges with their ground state (10 atoms, 81 k-points, 375-point k-mesh for the density and further k-points of its own for the field's response): 5.4 min on 4 vCPUs (AMD EPYC).", "pydefect, finite-size charge corrections, 13 runs: 2 to 3 s each on 4 vCPUs (AMD EPYC), summing to 32 s.", "Its runs, timed or not, include those on the perfect crystal, and any on an element, but not those behind its hull of competing phases."]}}